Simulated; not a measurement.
{"formula": "VGa3", "space_group": "I4/mmm", "property": "electric field gradients and quadrupole couplings", "method": {"name": "r²SCAN", "program": "dft", "known_error": "In our tests on 74 crystals, 83 quadrupole couplings of various elements lay typically 10% from the measured ones, and within 25% four times in five, though small ones can be far off."}, "notes": ["The gradients are for atoms at rest. Vzz is the tensor's principal value of largest size. A coupling is the size of eQVzz/h, for the isotope's tabulated quadrupole moment Q (Stone, IAEA, INDC(NDS)-0833, 2021). A site's number counts its element's sites in the structure's order."], "caution": "Some of these results are doubtful; see the notes after them.", "structure": {"cell": {"a": 3.699, "c": 8.411}, "sites": [["V", "2a", 0, 0, 0], ["Ga", "2b", 0, 0, 0.5], ["Ga", "4d", 0, 0.5, 0.25]], "relaxed_in": "r²SCAN", "starting_structure": "a calculated one from the Alexandria database"}, "values": {"sites": {"V": {"Vzz_1e21_V_per_m2": -3.55, "asymmetry": 0.0, "isotope": "51V", "quadrupole_coupling_size_MHz": 4.46, "highest_NQR_line_MHz": 0.956}, "Ga1": {"Vzz_1e21_V_per_m2": 11.1, "asymmetry": 0.0, "Vzz_axis": "along c", "isotope": "69Ga", "quadrupole_coupling_size_MHz": 46.1, "highest_NQR_line_MHz": 23.0}, "Ga2": {"Vzz_1e21_V_per_m2": -1.83, "asymmetry": 0.0, "Vzz_axis": "along c", "isotope": "69Ga", "quadrupole_coupling_size_MHz": 7.58, "highest_NQR_line_MHz": 3.79}}}, "ground_state": {"method": "r²SCAN", "program": "dft", "energy_above_hull_meV_per_atom": 74, "magnetic_order": "none"}, "notes_on_the_results": {"notes": ["By Löwdin's projections, Ga1's p orbital along the axis of Vzz holds 0.53 electrons, and the two across it 0.77 each on average; Ga2's p orbital along the axis of Vzz holds 0.81 electrons, and the two across it 0.72 each on average. These counts move charge from anions to cations, so they compare only between sites with like neighbours, and to about 0.03 electron. In our tests such counts followed large changes of a gradient, but not always those of about 10%.", "At V, a coarser mesh of k-points may change the gradient by up to a quarter, or by 0.04 × 10²¹ V/m² where it is small.", "The remaining notes are on the crystal's structure and ground state.", "The ground state's bands, in r²SCAN, touch or overlap only slightly, and that functional can close a real gap."]}, "run_times": {"this_property": ["r²SCAN single point with electric field gradients (4 atoms, 18,000 k-points): 14 s on 16 vCPUs (AMD EPYC).", "r²SCAN single point with electric field gradients (4 atoms, 6,912 k-points): 24 s on 4 vCPUs (AMD EPYC).", "r²SCAN single point (4 atoms, 3,888 k-points): 18 s on 4 vCPUs (AMD EPYC).", "Together these used 6.5 vCPU-minutes."]}}